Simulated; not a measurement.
{"step": "SiHN(CH3)2* → SiN(CH3)2* + H*", "face": "tetragonal MoSi₂(110)", "about": "Part of a network of reactions for the thermal atomic layer deposition of MoSi2 on itself. The slab was cut from the crystal at rev-vdW-DF2's lattice (a = 3.215, c = 7.867 Å), and is 6.8 Å thick, with its lowest 50% of atoms held and Mo and Si outermost. In rev-vdW-DF2 its surface energy is 8% above that of the lowest face that was tried, (112), at chemical potentials midway between those of the film's equilibria with its two neighbouring solids. In rev-vdW-DF2's tests of this slab with Cl, CO and an adatom, a finer k-mesh than the energies' moved an energy of adsorption by up to 0.005 eV (0.2%), a wider cell (where the site was the same) by 0.007 eV (0.3%), and more held layers by 0.04 eV (2.1%), where the percentages are of those energies' mean size. The film is taken to be this form of the crystal, though it may grow in another, or be amorphous.", "method": "Plane-wave PAW DFT in our DFT code. rev-vdW-DF2 made the structures and vibrations, from starts that learned potentials proposed, and r²SCAN+rVV10, optB88-vdW and RPBE are single points on those structures. optB88-vdW is close kin to rev-vdW-DF2, so their agreement shows little, and RPBE has no dispersion, so it binds large fragments too weakly. A star marks what is adsorbed. Each fragment is alone in its cell on a clean face, where a film that grows is crowded and rough. Energies are electronic, with no zero-point energy unless they say so. The slab is Mo28Si56, with its lowest 42 atoms held, in a cell of 1.25 nm² by 25 Å, with a dipole correction. Its k-mesh is 2×2 shifted for structures and 3×3 for energies, which are extrapolated from a Gaussian smearing of 0.2 eV. Each energy had a search for lower electronic states. rev-vdW-DF2's also tested for a magnet, and the other methods have spin only where it found one. Wavenumbers are with the slab held still, so by the reduced mass the stretch of a bond to one of its atoms is too low, by up to about half where that atom is much the lighter. Reactants and products are each at their lowest found, and apart, from runs that aren't among those timed here. Atoms count as bonded within 1.22 times the sum of their covalent radii plus 0.1 Å, and hollows of different stacking aren't told apart.", "search": "The learned potential PET-MAD began 18 scans and 40 guesses with the bonds half made, and refined the lowest, which it also tried at 24 other places. Another learned potential climbed from 32 copies of the lowest tops. DFT tried 2 of the lowest paths, and a lower one may exist. Moves between sites and conformers are taken to be faster than the step. One calculator jumped between all these structures, which is the likely cause of any warning on its trajectory's energy.", "known_errors": ["Against 15 barriers of small molecules on Ru, Rh, Ir and NiAl, derived from measurements (three are those of functionals that match molecular beams, one of them RPBE), the mean absolute error was 0.41 eV (46% of the mean size) in rev-vdW-DF2, 0.50 (55%) in r²SCAN+rVV10, 0.35 (39%) in optB88-vdW and 0.16 (18%) in RPBE. On average rev-vdW-DF2 put the 7 from the gas 0.56 eV (77%) too low, the 5 splittings on the surface 0.29 eV (31%) too low and the 3 recombinations 0.28 eV (22%) too high. In rev-vdW-DF2, 29 differences between them of over 0.2 eV (0.87 on average) were 58% off, and 86% had the right sign. So rev-vdW-DF2 missed our pass mark (0.2 eV and 25%, with differences under 50% off and 85% right in sign). RPBE met it. Trends between faces are barely tested. No measured case had a halogen, a precursor or a large ligand, or was on Mo or a silicide.", "A random 162 steps were searched again on PET-MAD alone, about three times as hard and from another seed. In rev-vdW-DF2 its top was over 0.1 eV lower (about 14% of a typical barrier) in 24, and that much higher in 11. Only 10 of the lower ones were converged saddles that lead to the products, and those were at most 0.5 eV lower.", "As a test of the program alone, VASP made r²SCAN+rVV10 single points on the same structures for 1099 steps of smaller fragments without spin. Its barriers differed from our DFT code's by a mean 0.004 eV (0.6% of their mean size), and by at most 0.03."], "outcome": "The top is a saddle that was converged on DFT's forces, with a negative curvature along its mode. DFT relaxations from its two sides gave the structures before and after it. Those could stop at 0.05 eV/Å, so either may be a shelf and no true minimum.", "top_above_the_reactants_eV": {"rev-vdW-DF2": 0.12, "r²SCAN+rVV10": 0.14, "optB88-vdW": 0.15, "RPBE": -0.24, "range": "0.39 eV, 240% of their mean size (0.03 eV without RPBE)"}, "reaction_energy_eV": {"rev-vdW-DF2": 0.06, "r²SCAN+rVV10": 0.18, "optB88-vdW": 0.07, "RPBE": 0.16, "range": "0.12 eV, 102% of their mean size (0.12 eV without RPBE)", "signs": "agree"}, "rates": {"about": "By transition-state theory, at kT/h over the highest in free energy of the top and the two sides, with no tunnelling, diffusion or count of equivalent paths. Where two fragments meet, a constant is per site, and is to be multiplied by both coverages. The adsorbate's atoms vibrate harmonically on a rigid slab, with imaginary modes and those under 50 cm⁻¹ raised to that, which understates the entropy of what is loosely bound.", "°C": [200, 300, 400], "forward": {"rev-vdW-DF2_zero_point_change_to_the_top_eV": -0.08, "rev-vdW-DF2_prefactor_over_the_top_at_300_°C_per_s": "2.0e+14", "log10_rate_constant_per_s": {"rev-vdW-DF2": [13.0, 13.1, 13.1], "r²SCAN+rVV10": [12.0, 12.3, 12.6], "optB88-vdW": [13.0, 13.1, 13.1], "RPBE": [12.2, 12.5, 12.8], "range": [1.0, 0.8, 0.5], "range_without_RPBE": [1.0, 0.8, 0.5]}}, "backward": {"rev-vdW-DF2_zero_point_change_to_the_top_eV": -0.02, "rev-vdW-DF2_prefactor_over_the_top_at_300_°C_per_s": "1.0e+14", "log10_rate_constant_per_s": {"rev-vdW-DF2": [12.7, 12.7, 12.8], "r²SCAN+rVV10": [13.0, 13.1, 13.1], "optB88-vdW": [12.8, 12.9, 12.9], "RPBE": [13.0, 13.1, 13.1], "range": [0.3, 0.4, 0.3], "range_without_RPBE": [0.3, 0.4, 0.3]}}}, "in_rev-vdW-DF2": {"apart": {"SiHN(CH3)2*": "N to 1 Mo; Si to 1 Mo and 2 Si", "SiN(CH3)2*": "N to 1 Mo; Si to 2 Mo and 2 Si", "H*": "H to 1 Mo"}, "along_the_path": {"before": {"eV_against_the_top_on_the_structures_mesh": -0.06, "parting_Si10–H11_Å": 1.78, "bonded": "Si to 2 Mo and 2 Si; H to 1 Mo"}, "top": {"eV_against_the_top_on_the_structures_mesh": 0.0, "parting_Si10–H11_Å": 2.45, "bonded": "Si to 2 Mo and 2 Si; H to 1 Mo"}, "after": {"eV_against_the_top_on_the_structures_mesh": 0.0, "parting_Si10–H11_Å": 2.71, "bonded": "Si to 2 Mo and 2 Si; H to 1 Mo"}}, "at_the_top": {"bonds_to_the_slab_Å": {"Si10–Si(s)": [2.27, 2.27], "Si10–Mo(s)": [2.65, 2.95], "H11–Mo(s)": [1.76]}, "own_bonds_Å": {"C1–N5": 1.46, "N5–C6": 1.46, "N5–Si10": 1.71}, "bader_charge_e": -0.32, "bader_charges_e": {"C1": 0.35, "N5": -1.46, "C6": 0.35, "Si10": 0.71}, "work_function_eV": {"clean": 4.45, "with_it": 4.05}, "d_band_centre_of_the_bonded_atoms_when_clean_eV": -0.11, "largest_move_of_a_slab_atom_Å": 0.24, "wavenumbers_cm-1": "100i 39 42 64 126 178 204 218 258 314 323 335 404 697 983 1051 1080 1124 1157 1271 1394 1417 1422 1436 1444 1467 1701 2885 2890 2926 2935 2984 3023", "structure_Å": "C1 0.00 0.00 4.28; H2 0.90 -0.07 4.91; H3 -0.87 0.12 4.94; H4 -0.12 -0.94 3.72; N5 0.11 1.12 3.35; C6 0.26 2.41 4.02; H7 0.35 3.22 3.27; H8 1.17 2.42 4.64; H9 -0.61 2.63 4.67; Si10 0.08 1.02 1.65; H11 -0.47 -1.37 1.72; Si(s) 1.58 0.94 -0.06; Si(s) -1.35 1.51 -0.05; Mo(s) 0.53 3.39 -0.05; Mo(s) -0.32 -1.02 0.00"}}, "notes": ["In r²SCAN+rVV10, RPBE the top lies below the reactants or the products, so the barrier is only the rise to the higher of those."], "run_times": ["a search for a fragment's poses with the learned potential PET-MAD (95 atoms): 390 s on 16 vCPUs (AMD EPYC).", "a search for a step's saddles with the learned potential PET-MAD (95 atoms): 917 s on 16 vCPUs (AMD EPYC).", "rev-vdW-DF2 search for a saddle and its ends in our DFT code, with the learned potential PET-MAD choosing the steps, 2 runs (95 atoms): 650 to 1,489 s each on 16 vCPUs (AMD EPYC, Intel Xeon).", "rev-vdW-DF2 relaxation of a slab in our DFT code (84 atoms): 23 s on 16 vCPUs (AMD EPYC).", "rev-vdW-DF2 single point on a slab in our DFT code, with a search for lower electronic states, 3 runs (84 to 95 atoms): 23 to 384 s each on 16 vCPUs (AMD EPYC, Intel Xeon).", "r²SCAN+rVV10 single point on a slab in our DFT code, with a search for lower electronic states, 2 runs (84 to 95 atoms): 89 to 221 s each on 16 vCPUs (AMD EPYC, Intel Xeon).", "optB88-vdW single point on a slab in our DFT code, with a search for lower electronic states, 2 runs (84 to 95 atoms): 34 to 176 s each on 16 vCPUs (AMD EPYC, Intel Xeon).", "RPBE single point on a slab in our DFT code, with a search for lower electronic states, 2 runs (84 to 95 atoms): 37 to 46 s each on 16 vCPUs (AMD EPYC, Intel Xeon).", "searches for saddles and their ends with a learned potential, and not DFT (95 atoms): 17 s on one shared H100.", "rev-vdW-DF2 force constants of an adsorbate by finite differences in our DFT code, 2 runs (95 atoms): 882 to 1,153 s each on 16 vCPUs (Intel Xeon)."]}